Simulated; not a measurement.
{"formula": "K2Mn2C12O12·2H2O", "space_group": "P2_1/c", "property": "effective masses", "method": {"name": "r²SCAN+rVV10 without spin–orbit coupling or phonons, as the bare bands' conductivity masses, averaged over each edge's carriers at 300 K", "program": "The DFT code and BoltzTraP2 26.3.1"}, "notes": ["A carrier's mass is the harmonic mean over directions.", "The distance to the next band is the least at one k-point, among the states within 0.1 eV of the edge.", "The moments are held in their order, which a real crystal may have lost at 300 K. Another order, even of nearly the same energy, can halve or double a heavy mass.", "Values are capped at 50 mₑ. A heavier mass is only rough, and the interpolation's noise can make it far too light.", "Coordinates of k are in the reciprocal axes of the conventional cell.", "The remaining notes are on the crystal's structure and ground state.", "Without a U, the gap in r²SCAN+rVV10 of a compound with moments on an open d shell can be several times too narrow.", "r²SCAN+rVV10 can choose the wrong magnetic order, or give one to a crystal that really has none."], "caution": "Some of these results are doubtful; see the notes after them.", "structure": {"cell": {"a": 8.35, "b": 10.812, "c": 9.304, "beta": 118.47}, "sites": [["K", "4e", 0.1154, 0.1747, 0.1237], ["Mn", "4e", 0.4162, 0.5966, 0.6825], ["H", "4e", 0.4156, 0.2478, 0.0244], ["H", "4e", 0.3719, 0.1134, 0.4795], ["C", "4e", 0.0531, 0.5618, 0.9001], ["C", "4e", 0.1166, 0.6166, 0.7874], ["C", "4e", 0.121, 0.0107, 0.6684], ["C", "4e", 0.173, 0.5537, 0.0675], ["C", "4e", 0.2438, 0.0313, 0.8487], ["C", "4e", 0.3444, 0.6287, 0.1328], ["O", "4e", 0.0359, 0.7066, 0.7003], ["O", "4e", 0.2477, 0.5555, 0.7876], ["O", "4e", 0.2047, 0.5222, 0.4478], ["O", "4e", 0.3244, 0.7346, 0.0703], ["O", "4e", 0.373, 0.1073, 0.8872], ["O", "4e", 0.3877, 0.1744, 0.5617], ["O", "4e", 0.4937, 0.5873, 0.2424]], "relaxed_in": "r²SCAN+rVV10", "starting_structure": "a calculated one from the Materials Cloud three-dimensional crystals database, as copied in the data set Massive Atomic Diversity"}, "values": {"electron_mass_mₑ": 39, "electron_masses_by_direction_mₑ": {"at 2° from the normal to the ab plane": 33, "along b": 38, "at 2° from a": "over 50"}, "electron_density_of_states_mass_mₑ": 13, "effective_density_of_conduction_states_at_300_K_per_cm3": 1.1e+21, "conduction_bottom_at": "zone-boundary point k = (0.5, 0.5, 0)", "distance_to_the_next_conduction_band_of_its_spin_eV": 0.0, "hole_mass_mₑ": "over 50", "hole_masses_by_direction_mₑ": {"at 2° from c": "over 50", "along b": "over 50", "at 2° from the normal to the bc plane": "over 50"}, "hole_density_of_states_mass_mₑ": 23, "effective_density_of_valence_states_at_300_K_per_cm3": 2.8e+21, "valence_top_at": "Γ", "distance_to_the_next_valence_band_of_its_spin_eV": 0.0}, "ground_state": {"method": "r²SCAN+rVV10", "program": "dft", "energy_above_hull_meV_per_atom": 127, "magnetic_order": "antiferromagnetic"}, "notes_on_the_results": {"notes": ["Electrons, whose edge lies at the zone-boundary point k = (0.5, 0.5, 0): 32.8 mₑ at 2° from the normal to the ab plane, 37.9 along b and 50 at 2° from a, with a harmonic mean of 39.0. Their density-of-states mass, with all bands and valleys, is 12.5 mₑ. At the edge's own wavevector, the next band of its spin lies 0.08 eV higher. Among the states within 0.1 eV of the edge, that vertical distance falls to zero.", "Holes, whose edge lies at Γ: 74 mₑ at 2° from c, 290 along b and 810 at 2° from the normal to the bc plane, with a harmonic mean of 160. Their density-of-states mass, with all bands and valleys, is 23.0 mₑ. At the edge's own wavevector, the next band of its spin lies 0.04 eV lower. Among the states within 0.1 eV of the edge, that vertical distance falls to zero.", "The gap of these bands, 1.73 eV, is well under HSE06's, 3.28, so their edges may be other states than the real ones, or have other shapes.", "The interpolation failed our checks on a uniform k-mesh of 90 points, so these masses are from one of 560, with any finer points near the band edges.", "The remaining notes are on the crystal's structure and ground state.", "The crystal's relaxation moved far from the starting structure."], "on_the_method": {"known_error": "We have no test on magnets or on bands as narrow as its electrons' and holes', whose masses depend strongly on the functional, and whose real carriers often hop as small polarons."}}, "run_times": {"this_property": ["r²SCAN+rVV10 single point with band energies, 17 runs (68 atoms, 60 k-points, spin-polarised): from 62 s (bands at 32 k-points) to 17 min (bands at 320 k-points) on 16 vCPUs, summing to 1.7 h.", "BoltzTraP2, band interpolation and Boltzmann transport, 3 runs (68 atoms, 12 bands): from 2 s (37 irreducible k-points) to 12 s (649 irreducible k-points) on 4 vCPUs (AMD EPYC), summing to 17 s.", "Together these used 27 vCPU-hours."]}}